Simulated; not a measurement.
{"formula": "BiCrTiO6", "space_group": "P4_2nm", "property": "piezoelectric response", "method": {"name": "r²SCAN+U (U = 1 eV on Cr and 1.4 eV on Ti), from the Berry phases and stresses of strained cells, the Born charges and the vibrations at Γ, at 0 K, with those charges from Berry phases, and with the electronic permittivity in HSE06, in its magnetic order", "program": "dft", "known_error": "In our tests of r²SCAN on three crystals like wurtzite, d₃₃ was 2 to 20% from the measured one, and a soft crystal's coefficients, or those whose electrons' and atoms' parts largely cancel, can be much further off; none of those tests was on a magnet."}, "notes": ["Perturbation theory here doesn't take r²SCAN with spin, so the electronic permittivity, on which k² and g rest in part, is HSE06's. In our tests HSE06's electronic permittivity was 5% below the measured one in MnO, and 7 to 25% below PBEsol+U's in four oxides.", "The coefficients are the independent ones of one domain, in Voigt's notation, with x along a and y in the plane of a and b. e is for a held strain, and d for a free crystal. Both change sign in the inverted crystal.", "The values leave out spin–orbit coupling.", "The remaining notes are on the crystal's structure and ground state.", "In our tests on oxides, the gap in r²SCAN with a U missed measured ones by 0.5 eV on average, and was about as often too wide as too narrow.", "r²SCAN+U can choose the wrong magnetic order, or give one to a crystal that really has none."], "structure": {"cell": {"a": 4.688, "c": 9.299}, "sites": [["Bi", "2a", 0, 0, 0], ["Cr", "2a", 0, 0, 0.3331], ["Ti", "2a", 0, 0, 0.6646], ["O", "4c", 0.1829, 0.1829, 0.5024], ["O", "4c", 0.1995, 0.1995, 0.8241], ["O", "4c", 0.2002, 0.2002, 0.1754]], "relaxed_in": "r²SCAN+U (U = 1 eV on Cr and 1.4 eV on Ti)", "starting_structure": "a calculated one from the Alexandria database"}, "values": {"largest_longitudinal_e_C_per_m2": 0.78, "largest_longitudinal_d_pC_per_N": 3.6, "largest_shear_d_pC_per_N": 8.2, "size_of_hydrostatic_d_pC_per_N": 2.0, "largest_longitudinal_g_mV_m_per_N": 16.1, "largest_thickness_coupling_k2_percent": 0.9, "largest_shear_thickness_coupling_k2_percent": 2.7, "largest_clamped_film_e31f_C_per_m2": 1.01, "largest_harvesting_figure_GPa": 4.6, "e_C_per_m2": {"e15": -0.79, "e31": -0.54, "e33": 0.24}, "d_pC_per_N": {"d15": -8.2, "d31": -2.0, "d33": 2.0}, "elastic_constants_GPa": {"C11": 243, "C12": 169, "C13": 145, "C33": 414, "C44": 96.3, "C66": 200}}, "ground_state": {"method": "r²SCAN+U", "program": "dft", "energy_above_hull_meV_per_atom": 96, "magnetic_order": "antiferromagnetic"}, "notes_on_the_results": {"notes": ["The longitudinal e is largest in size along any direction 57° from c, at −0.78 C/m². Of that, −0.02 comes from the electrons with the atoms held, and −0.76 from the atoms' shifts.", "A plate's most nearly longitudinal thickness vibration has a coupling k² of up to 0.9%, with the plate's normal along (x, y, z) = (0.88, 0.00, 0.47). Along it, the static permittivity with the cell held is 25.1, and the stiffness against stretching is 283 GPa. A shear thickness vibration's k² is up to 2.7%, with the normal along any direction normal to c. Its motion is along (x, y, z) = (0.00, 0.00, 1.00) if the normal lies along x, with an e of 0.79 C/m² in size and a stiffness at zero field of 96.3 GPa. The static permittivity along that normal is 26.2.", "In a film that its substrate holds in the plane, the transverse coefficient e₃₁,f, which is the charge on its faces for a stretch in the plane, is up to 1.01 C/m² in size, with the film's normal along (x, y, z) = (0.88, 0.00, 0.47). With that normal, e₃₁,f is +1.01 C/m² for a stretch along (x, y, z) = (−0.47, 0.00, 0.88), against +0.13 for one across that. Of the +1.01, +0.04 comes from the electrons with the atoms held, and +0.97 from the atoms' shifts, to which the vibration at 238 cm⁻¹ (82% Ti and 13% O, by kinetic energy) gives +0.57. The harvesting figure e₃₁,f²/ε is up to 4.6 GPa, with the normal along (x, y, z) = (0.88, 0.00, 0.48), where the film's relative permittivity is 25.3.", "In size, the largest longitudinal d is 3.6 pC/N, along any direction 58° from c. The largest voltage coefficient g of a plate with electrodes on its faces, which is d over the free crystal's permittivity, both along its normal, is 16.1 mV m/N, along any direction 57° from c. The largest shear coefficient of any cut is 8.2 pC/N in size, with the field along any direction normal to c, and the shear in a plane that contains the field. The hydrostatic coefficient, which is the polarisation that an equal pressure on all sides gives, is 2.0 pC/N in size. For a field along the polar axis, in whichever sense gives the larger result, the least of the three principal strain coefficients is −2.0 pC/N.", "For comparison, the crystal was relaxed again and calculated wholly in PBEsol, with a U of 2.8 eV on Cr. Its volume there is 0.3% smaller. Its gap on the k-mesh is then 0.42 eV. That gives a largest longitudinal e of 0.85 C/m² and d of 4.3 pC/N. That relaxation, and any run in PBEsol with phonons or Berry phases, count in this record's times, but not in its values."]}, "run_times": {"this_property": ["r²SCAN+U finite-difference Γ-point phonons with their ground state (18 atoms, 128 k-points, spin-polarised): 9.7 min on 16 vCPUs (Intel Xeon).", "r²SCAN+U single point with Berry-phase polarisation, 27 runs (18 atoms, spin-polarised): from 25 s (256 k-points) to 2.2 min (500 k-points) on 16 vCPUs (Intel Xeon), summing to 26 min.", "HSE06 single point (18 atoms, 75 k-points, spin-polarised): 80 s on 16 vCPUs (Intel Xeon).", "HSE06 DFPT permittivity and Born charges with their ground state (18 atoms, 75 k-points, further k-points of its own for the field's response, spin-polarised): 16 min on 32 vCPUs (Intel Xeon).", "PBEsol+U single point, 8 runs (18 atoms, spin-polarised): from 12 s (32 k-points, light settings) to 39 s (192 k-points) on 4 vCPUs (AMD EPYC), summing to 2.5 min.", "PBEsol+U single point (18 atoms, 256 k-points, spin-polarised): 19 s on 16 vCPUs (AMD EPYC).", "PBEsol+U relaxation (18 atoms, 100 k-points, spin-polarised, 6 steps): 16 s on 16 vCPUs (AMD EPYC).", "PBEsol+U search for the lowest filling of the orbitals (18 atoms, 18 k-points, spin-polarised, light settings): 12 s on 4 vCPUs (AMD EPYC).", "PBEsol+U single point with band energies (18 atoms, 192 k-points, bands at 103 k-points, spin-polarised): 27 s on 16 vCPUs (AMD EPYC).", "PBEsol+U single point with band energies (18 atoms, 192 k-points, bands at 4 k-points, spin-polarised): 31 s on 4 vCPUs (AMD EPYC).", "PBEsol+U DFPT Γ-point phonons, permittivity and Born charges with their ground state (18 atoms, 192 k-points, further k-points of its own for the field's response, spin-polarised): 13 min on 16 vCPUs (Intel Xeon).", "PBEsol+U single point with Berry-phase polarisation, 5 runs (18 atoms, 500 k-points, spin-polarised): 36 s to 1.8 min each on 16 vCPUs (Intel Xeon), summing to 5.4 min.", "Together these used 24 vCPU-hours."]}}